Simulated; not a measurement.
{"formula": "Ta3CAs", "space_group": "Cmcm", "property": "electric field gradients and quadrupole couplings", "method": {"name": "r²SCAN", "program": "dft", "known_error": "In our tests on 74 crystals, 83 quadrupole couplings of various elements lay typically 10% from the measured ones, and within 25% four times in five, though small ones can be far off."}, "notes": ["The gradients are for atoms at rest. Vzz is the tensor's principal value of largest size. A coupling is the size of eQVzz/h, for the isotope's tabulated quadrupole moment Q (Stone, IAEA, INDC(NDS)-0833, 2021). A site's number counts its element's sites in the structure's order.", "Spin–orbit coupling is left out, which can move the gradients at and beside Ta. In our tests it moved some heavy elements' by next to nothing, and Bi's in Bi₂Se₃ by over half."], "caution": "Some of these results are doubtful; see the notes after them.", "structure": {"cell": {"a": 3.331, "b": 10.821, "c": 8.136}, "sites": [["Ta", "4c", 0, 0.052, 0.25], ["Ta", "8f", 0, 0.3706, 0.0566], ["C", "4a", 0, 0, 0], ["As", "4c", 0, 0.7395, 0.25]], "relaxed_in": "r²SCAN", "starting_structure": "a calculated one from the Alexandria database"}, "values": {"sites": {"Ta1": {"Vzz_1e21_V_per_m2": -48.1, "asymmetry": 0.24, "isotope": "181Ta", "quadrupole_coupling_size_MHz": 3690, "highest_NQR_line_MHz": 786}, "Ta2": {"Vzz_1e21_V_per_m2": 4.23, "asymmetry": 0.44, "isotope": "181Ta", "quadrupole_coupling_size_MHz": 325, "highest_NQR_line_MHz": 68.2}, "C": {"Vzz_1e21_V_per_m2": -1.21, "asymmetry": 0.03}, "As": {"Vzz_1e21_V_per_m2": -6.01, "asymmetry": 0.51, "Vzz_axis": "along a", "isotope": "75As", "quadrupole_coupling_size_MHz": 45.2, "highest_NQR_line_MHz": 23.6}}}, "ground_state": {"method": "r²SCAN", "program": "dft", "energy_above_hull_meV_per_atom": 111, "magnetic_order": "none"}, "notes_on_the_results": {"notes": ["By Löwdin's projections, As's p orbital along the axis of Vzz holds 1.27 electrons, and the two across it 1.24 each on average. These counts move charge from anions to cations, so they compare only between sites with like neighbours, and to about 0.03 electron. In our tests an imbalance of under 0.2 electron followed the gradient poorly.", "At Ta1, Ta2 and C, a coarser mesh of k-points may change the gradient by up to a quarter, or by 0.04 × 10²¹ V/m² where it is small."]}, "run_times": {"this_property": ["r²SCAN single point with electric field gradients, 2 runs (10 atoms): 11 s (1,280 k-points) and 43 s (2,880 k-points) on 16 vCPUs.", "r²SCAN single point (10 atoms, 600 k-points): 48 s on 4 vCPUs (Intel Xeon).", "Together these used 18 vCPU-minutes."]}}